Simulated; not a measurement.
{"formula": "LaInTeO6", "space_group": "P312", "property": "electronic permittivity and Born charges", "method": {"name": "HSE06 perturbation theory, with the ions held, on the structure from r²SCAN", "program": "dft", "known_error": "In our tests of HSE06 on 19 crystals without moments, the electronic permittivity was typically 2% from the measured one, and at worst 35% too low."}, "notes": ["The indices and the reflectance, at normal incidence, hold well below the gap and above the vibrations, and the polarisability is by Clausius and Mossotti's relation. A single permittivity is a mean over directions, and the single index and the reflectance follow from the mean electronic permittivity. The principal indices are listed lowest first, and the birefringence is their spread.", "Tensors have x along a and y in the plane of a and b, and a Born tensor is that of the atom at its site's listed position, with a row for each direction of the field.", "The structure's stability wasn't tested in HSE06.", "The values leave out spin–orbit coupling.", "The remaining notes are on the crystal's structure and ground state.", "The gap in r²SCAN is typically 20 to 30% too narrow, by our tests."], "values": {"electronic_permittivity": 3.52, "refractive_index": 1.88, "principal_refractive_indices": [1.825, 1.9, 1.9], "birefringence": 0.075, "reflectance_below_the_gap": 0.093, "electronic_polarisability_Å3_per_formula_unit": 14.1, "electronic_permittivity_tensor": [[3.61, 0, 0], [0, 3.61, 0], [0, 0, 3.33]], "born_charges_e": [{"site": "La", "mean": 4.41, "tensor": [[4.14, 0, 0], [0, 4.14, 0], [0, 0, 4.95]]}, {"site": "In", "mean": 3.2, "tensor": [[3.65, 0, 0], [0, 3.65, 0], [0, 0, 2.3]]}, {"site": "Te", "mean": 5.08, "tensor": [[5.4, 0, 0], [0, 5.4, 0], [0, 0, 4.43]]}, {"site": "O", "mean": -2.12, "tensor": [[-2.13, -0.23, 0.75], [-0.23, -2.27, 0.24], [0.82, 0.21, -1.95]]}]}, "structure": {"cell": {"a": 5.402, "c": 5.137}, "sites": [["La", "1a", 0, 0, 0], ["In", "1d", "1/3", "2/3", 0.5], ["Te", "1f", "2/3", "1/3", 0.5], ["O", "6l", 0.38, 0.0317, 0.7144]], "relaxed_in": "r²SCAN", "starting_structure": "a calculated one from the Alexandria database"}, "ground_state": {"method": "r²SCAN", "program": "dft", "energy_above_hull_meV_per_atom": 13, "magnetic_order": "none"}, "run_times": {"this_property": ["HSE06 single point (9 atoms, 3×3×3 k-mesh): 10 s on 16 vCPUs (Intel Xeon).", "HSE06 DFPT permittivity and Born charges with their ground state (9 atoms, 3×3×3 k-mesh, further k-points of its own for the field's response): 23 s on 16 vCPUs (AMD EPYC).", "Together these used 8.8 vCPU-minutes."]}}